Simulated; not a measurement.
{"film": "amorphous In–Ga–Zn oxide (In:Ga:Zn = 3:2:1)", "defect": "an oxygen vacancy", "method": "Plane-wave PAW DFT in VASP 6.6.1, with the potentials In_d, Ga_d_GW, Zn, O and H, at 450 eV, in a periodic amorphous cell of about 72 metal atoms, made self-consistent at the one k-point (¼, ¼, ¼). Each run begins with a rough one in PBEsol, which in a charged cell gives a BRMIX warning, as it starts from neutral atoms. Every run is a single point at a structure that r²SCAN relaxed in our DFT code, in a cell that a learned potential had quenched. A defect's structure is a minimum from a search about one site. It needn't be the lowest there, nor its charge the stable one. The cell has one defect for about 100 O, and a uniform background cancels any charge. Its O are matched to the perfect film's by the least movement, which also names any vacant site, and a distance from the defect is from the nearest of that site and its H. r²SCAN and LAK are meta-GGAs, and HSE06 is a screened hybrid. A quadrupole coupling, as NMR sees it, is C_Q = eQV_zz/h, where V_zz is the largest principal value in size of the electric field gradient at the nucleus, with the atoms at rest and no spin. η is that tensor's asymmetry, from 0 to 1, and near 1 the sign of C_Q means little. Q is 2.85783 for ²H, −25.58 for ¹⁷O, 772 for ¹¹⁵In, 107 for ⁷¹Ga and 122 for ⁶⁷Zn, in mb (Pyykkö, Mol. Phys. 116, 1328, 2018), the last good to 8%. The cores are frozen, so their polarisation is left out. The atoms described are any H, any hydroxyl's O, the nearest metal to any H on metal and, where electrons are trapped, the nearby metal or pair of metals whose spheres gain most s electrons in r²SCAN. Beside an H, those must also match the metals that hold the electrons in our DFT code. If that leaves no O or no metal, the most changed one is added, which is that within 4 Å whose 1s level the defect moves most, up or down. In, Ga and Zn count as bonded to O within 2.65, 2.35 and 2.5 Å, and to H within 2.45, 2.2 and 2.25, and H to O within 1.3. Sites with no such form, which can be most of them, give no value. Two sites that lead to one form count once, and a quantity is over those that have it in all its methods.", "film's_making": "The film is modelled by 8 cubic, periodic and stoichiometric cells of 174 atoms, with no surface and no hydrogen of their own. A learned potential cooled each from a melt, at 10 K/ps from 1,900 to 700 K, at no pressure. r²SCAN relaxed the cells to zero pressure, though a cube keeps a shear stress of about 1 GPa, and aged them: it put a vacancy (neutral, and +2) or a proton at each O, or a hydride beside each metal atom, relaxed, undid that and relaxed again, and kept any form that was over 0.04 eV lower with no O–O or metal–metal bond. A wider search can still find lower ones. A sputtered or ALD film isn't made so, and its structure may differ.", "known_errors": "Against PySCF's r²SCAN with all electrons in 11 small molecules, the gradients at In, Ga and Zn were on average 10 to 12% too small with the usual potentials, and 2 to 4% with semicore ones, which free the next s and p shells. With either they were about 4% too small at O, and 3% too large at H. In four cells of amorphous InGaZnO₄, semicore potentials raised In's by 10%, Ga's by 9% and Zn's by 4%. No value here is corrected for that. In five defects' cells with the usual potentials, a cutoff of 600 eV or four k-points moved an element's in r²SCAN by under 1% on average. No larger cell was tried, and no second code has repeated a film.", "lab_check": "Against seven measured couplings of Zn, Ga and O in crystalline oxides and hydroxides, r²SCAN's median miss was 20%, which misses our bar of 15%, LAK's 20% and HSE06's 18%. r²SCAN's were 20 to 26% too small at three Ga, 43% at the one Zn, and up to 17% too large at three O. With semicore potentials, which we tried afterwards, its median miss was 18%. We found none at In or H, or in a film.", "summary_of": "Quadrupole couplings", "density_g/cm³": 6.15, "cells": 8, "the size of ¹¹⁵In's C_Q at a metal with a share of the trapped electrons at charge 0, in MHz": {"values": 28, "how_many_of_those_are_of_a_form_that": {"relaxes to another structure in HSE06": 4, "is shallow in r²SCAN, and may ionise in a larger cell": 5, "leaves a lasting rearrangement of the film": 1}, "mean": {"r²SCAN": 216, "LAK": 224, "HSE06": 231}, "standard_deviation": {"r²SCAN": 79, "LAK": 80, "HSE06": 82}, "least": {"r²SCAN": 87, "LAK": 95, "HSE06": 100}, "mean_by_the_atom's_neighbours,_or_for_a_hydroxyl's_H_by_its_O's": {"3 O (5 values)": {"r²SCAN": 303, "LAK": 313, "HSE06": 321}, "4 O (14 values)": {"r²SCAN": 203, "LAK": 211, "HSE06": 218}, "5 O (9 values)": {"r²SCAN": 188, "LAK": 196, "HSE06": 202}}}, "the size of ¹¹⁵In's C_Q at the most changed metal within 4 Å at charge +2, in MHz": {"values": 18, "how_many_of_those_are_of_a_form_that": {"lies over another that a wider search found at its site": 3, "leaves a lasting rearrangement of the film": 2, "relaxes to another structure in HSE06": 1}, "mean": {"r²SCAN": 260, "LAK": 257, "HSE06": 277}, "standard_deviation": {"r²SCAN": 48, "LAK": 48, "HSE06": 52}, "least": {"r²SCAN": 183, "LAK": 181, "HSE06": 193}, "most": {"r²SCAN": 341, "LAK": 339, "HSE06": 366}}, "the size of ¹⁷O's C_Q at the most changed O within 4 Å at charge +2, in MHz": {"values": 36, "how_many_of_those_are_of_a_form_that": {"lies over another that a wider search found at its site": 7, "leaves a lasting rearrangement of the film": 11, "relaxes to another structure in HSE06": 1}, "mean": {"r²SCAN": 3.92, "LAK": 3.69, "HSE06": 4.09}, "standard_deviation": {"r²SCAN": 1.36, "LAK": 1.25, "HSE06": 1.41}, "least": {"r²SCAN": 1.52, "LAK": 1.37, "HSE06": 1.66}, "most": {"r²SCAN": 6.63, "LAK": 6.18, "HSE06": 6.87}, "mean_by_the_atom's_neighbours,_or_for_a_hydroxyl's_H_by_its_O's": {"In2Ga (4 values)": {"r²SCAN": 4.57, "LAK": 4.31, "HSE06": 4.75}, "In2GaZn (5 values)": {"r²SCAN": 3.07, "LAK": 2.9, "HSE06": 3.2}, "In3 (3 values)": {"r²SCAN": 4.81, "LAK": 4.51, "HSE06": 5.02}, "In3Ga (4 values)": {"r²SCAN": 2.74, "LAK": 2.58, "HSE06": 2.86}, "In4 (3 values)": {"r²SCAN": 3.2, "LAK": 3.06, "HSE06": 3.31}, "InGa2 (3 values)": {"r²SCAN": 6.11, "LAK": 5.7, "HSE06": 6.35}, "InGaZn (5 values)": {"r²SCAN": 4.68, "LAK": 4.35, "HSE06": 4.9}, "InGaZn2 (3 values)": {"r²SCAN": 3.35, "LAK": 3.26, "HSE06": 3.48}}}, "the size of ¹⁷O's C_Q at the most changed O within 4 Å at charge 0, in MHz": {"values": 32, "how_many_of_those_are_of_a_form_that": {"relaxes to another structure in HSE06": 3, "is shallow in r²SCAN, and may ionise in a larger cell": 5, "leaves a lasting rearrangement of the film": 2}, "mean": {"r²SCAN": 4.1, "LAK": 3.86, "HSE06": 4.27}, "standard_deviation": {"r²SCAN": 1.22, "LAK": 1.12, "HSE06": 1.26}, "most": {"r²SCAN": 5.84, "LAK": 5.45, "HSE06": 6.05}, "mean_by_the_atom's_neighbours,_or_for_a_hydroxyl's_H_by_its_O's": {"In2Ga (7 values)": {"r²SCAN": 4.49, "LAK": 4.21, "HSE06": 4.69}, "In3 (3 values)": {"r²SCAN": 5.26, "LAK": 4.89, "HSE06": 5.54}, "InGaZn (7 values)": {"r²SCAN": 4.88, "LAK": 4.58, "HSE06": 5.05}}}, "the size of ⁶⁷Zn's C_Q at a metal with a share of the trapped electrons at charge 0, in MHz": {"values": 5, "mean": {"r²SCAN": 20.4, "LAK": 21.3, "HSE06": 21.4}, "standard_deviation": {"r²SCAN": 6.1, "LAK": 6.2, "HSE06": 6.4}, "least": {"r²SCAN": 10.9, "LAK": 11.6, "HSE06": 11.5}}, "the size of ⁶⁷Zn's C_Q at the most changed metal within 4 Å at charge +2, in MHz": {"values": 9, "how_many_of_those_are_of_a_form_that": {"leaves a lasting rearrangement of the film": 5, "lies over another that a wider search found at its site": 2}, "mean": {"r²SCAN": 39.6, "LAK": 40.3, "HSE06": 40.1}, "standard_deviation": {"r²SCAN": 11.7, "LAK": 11.9, "HSE06": 11.8}, "least": {"r²SCAN": 19.3, "LAK": 19.7, "HSE06": 19.5}, "most": {"r²SCAN": 49.5, "LAK": 50.2, "HSE06": 50.1}, "mean_by_the_atom's_neighbours,_or_for_a_hydroxyl's_H_by_its_O's": {"3 O (4 values)": {"r²SCAN": 47.7, "LAK": 48.5, "HSE06": 48.4}, "4 O (4 values)": {"r²SCAN": 36.6, "LAK": 37.2, "HSE06": 36.9}}}, "the size of ⁷¹Ga's C_Q at a metal with a share of the trapped electrons at charge 0, in MHz": {"values": 19, "how_many_of_those_are_of_a_form_that": {"relaxes to another structure in HSE06": 2, "leaves a lasting rearrangement of the film": 2}, "mean": {"r²SCAN": 18.2, "LAK": 19.2, "HSE06": 19.1}, "standard_deviation": {"r²SCAN": 4.4, "LAK": 4.3, "HSE06": 4.5}, "least": {"r²SCAN": 12.5, "LAK": 13.6, "HSE06": 13.0}}, "the size of ⁷¹Ga's C_Q at the most changed metal within 4 Å at charge +2, in MHz": {"values": 9, "how_many_of_those_are_of_a_form_that": {"leaves a lasting rearrangement of the film": 4, "lies over another that a wider search found at its site": 2}, "mean": {"r²SCAN": 23.8, "LAK": 23.9, "HSE06": 24.7}, "standard_deviation": {"r²SCAN": 9.5, "LAK": 9.6, "HSE06": 9.9}, "least": {"r²SCAN": 9.4, "LAK": 9.4, "HSE06": 9.7}, "most": {"r²SCAN": 38.2, "LAK": 38.3, "HSE06": 39.7}}}